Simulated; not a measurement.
{"formula": "Ta2NbRh", "space_group": "P4/mmm", "property": "orbital make-up of the electronic states", "method": {"name": "r²SCAN, with Löwdin's projections of the states", "program": "our DFT code", "known_error": "In our tests on 61 crystals, our DFT code and VASP agreed within 0.05 eV on a centre and 1 point on a share nine times in ten, but another choice of orbitals often changes a share by 10 to 60% of itself, and typically moves a centre by 0.1 eV, or by 0.3 for an early metal's d and 0.7 for a metal's p."}, "notes": ["Our DFT code projects the states on free atoms' orbitals, made orthogonal by Löwdin's method, and our own script averages over energy, so counts and shares are approximate.", "A shell's centre is the mean energy of the middle 80% of its filled states, over all its element's atoms, and its marks are the means around their 10% and 90% points. Its count includes its share of the bonds, so a formally empty shell has one too.", "Energies are from the Fermi level, and states are counted down to −12 eV, or −17 for Ta 5d and Nb 4d. A shell may have gaps between its marks, so its centre is a mean and needn't be a level. Weight in a distant band can pull a mark far out, and the centre too.", "Densities of states are of both spins, and are converged to about 5%, except beside narrow peaks and in dips. Those at the Fermi level are averaged over about 0.1 eV, so beside a steep edge they take in its tail.", "The rest of the states lies in shells that aren't named, such as most elements' outer s, or in no orbital, as between the atoms. Most metals' empty p shells aren't projected on, so their neighbours' counts and shares take in part of that weight.", "These states are calculated without spin–orbit coupling, which would split Ta 5d."], "values": {"filled_shells": {"Ta 5d": {"electrons_per_atom": 3.8, "centre_eV": -2.58, "lower_mark_eV": -4.8, "upper_mark_eV": -0.7}, "Nb 4d": {"electrons_per_atom": 4.4, "centre_eV": -2.15, "lower_mark_eV": -4.3, "upper_mark_eV": -0.7}, "Rh 4d": {"electrons_per_atom": 8.2, "centre_eV": -3.5, "lower_mark_eV": -5.0, "upper_mark_eV": -1.3}}, "states_at_the_fermi_level_per_eV_per_atom": 0.82, "mean_states_per_eV_per_atom_in_ranges_from_the_fermi_level": {"−1.5 to 0 eV": 0.88, "−0.3 to 0 eV": 0.63, "0 to 0.3 eV": 0.94, "0 to 1.5 eV": 0.9}, "shares_at_the_fermi_level_percent": {"Ta 5d": 41, "Nb 4d": 27, "Rh 4d": 20, "the rest": 12}, "states_at_the_fermi_level_per_eV_per_atom_of_its_element": {"Ta 5d": 0.67, "Nb 4d": 0.89, "Rh 4d": 0.65}}, "structure": {"cell": {"a": 3.252, "c": 6.388}, "sites": [["Ta", "2g", 0, 0, 0.2526], ["Nb", "1c", 0.5, 0.5, 0], ["Rh", "1d", 0.5, 0.5, 0.5]], "relaxed_in": "r²SCAN", "starting_structure": "a calculated one from the Open Quantum Materials Database"}, "ground_state": {"method": "r²SCAN", "program": "our DFT code", "energy_above_hull_meV_per_atom": 67, "magnetic_order": "none"}, "notes_on_the_results": {"notes": ["Within 1.5 eV of the Fermi level the density of states, per eV and atom and averaged over about 0.1 eV, is highest (1.35) at −1.20 eV. Within 1.5 eV of the Fermi level it is lowest (0.48) at −0.40 eV.", "The remaining notes are on the crystal's structure and ground state.", "Another structure of this formula, one from OQMD in space group Ama2, lies 66 meV per atom below the crystal."]}, "run_times": {"this_property": ["Our DFT code, r²SCAN single point with density of states (4 atoms, 726 k-points, 4,400-point k-mesh for the density of states): 21 s on 4 vCPUs (Intel Xeon)."]}}